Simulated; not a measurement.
{"formula": "NdMnGe", "space_group": "P4/nmm", "property": "optical response and colour of a metal", "method": {"name": "r²SCAN", "program": "our DFT code", "known_error": "In our tests on 21 metals, its reflectance near 633 nm missed the measured one by 4 percentage points in the median, but by 19 to 28 in copper, TiN and AuAl₂, and in an earlier test by 38 in VN."}, "notes": ["The spectrum is that of independent particles, without local fields or spin–orbit coupling. The free electrons' damping isn't calculated, but taken as 0.1 eV. The transitions between bands are smeared by 0.1 eV, and their lifetimes, which would smooth peaks and dips, are left out.", "A reflectance is a flat surface's at normal incidence, and the colour is that of its mirror reflection in daylight. They and ε are means over polarisations. The film is free-standing and has that mean ε, and the sunlight is AM1.5G. The sphere is far smaller than the wavelength, and a value for a range is a mean over photon energy.", "These are the figures of the magnetic order that is given, and can change much with that order. The plasma energy and colour can be far off if the moments are false. The 4f electrons of Nd are held in the core, so every transition from or to them is missing.", "The remaining notes are on the crystal's structure and ground state.", "Nd is calculated as trivalent, with its 4f electrons held in the core, so their moment and levels are left out. Its PAW file is pslibrary's, regenerated with an added f projector that was set by agreement with VASP.", "r²SCAN can give a metal moments that are too large, or that the real one lacks, and can choose the wrong order.", "r²SCAN's large moments on Mn made several metals' volumes over 5% too large in our tests."], "caution": "Some of these results are doubtful; see the notes after them.", "values": {"unscreened_plasma_energy_of_free_electrons_eV": null, "polarisation_of_plasmon_and_onset": "none, as they are those of the mean ε", "lowest_plasmon_eV": null, "interband_onset_eV": null, "reflectance_percent": {"450 nm": 45, "550 nm": 48, "633 nm": 51, "650 nm": 51}, "permittivity_at_633_nm": {"ε1": 6.7, "ε2": 22}, "interband_ε2": {"0.5 eV": 8.3, "0.75 eV": 26, "1 eV": 23, "1.25 eV": 22, "1.5 eV": 21, "2 eV": 22, "3 eV": 14, "5 eV": 12}, "colour_CIELAB": {"L*": 75, "a*": 1, "b*": 4, "C*": 4}, "sunlight_absorbed_by_an_opaque_piece_percent": 50, "daylight_through_a_10_nm_film_percent": 25, "width_of_hyperbolic_range_eV": 0.0, "absorption_of_a_small_sphere_in_water_um2_per_um3": {"400 to 700 nm": 14, "700 to 1350 nm": 3.7}, "mean_interband_ε2_from_800_to_2500_nm": 22}, "structure": {"origin_choice": 2, "cell": {"a": 4.176, "c": 7.454}, "sites": [["Nd", "2c", 0.25, 0.25, 0.3492], ["Mn", "2a", 0.75, 0.25, 0], ["Ge", "2c", 0.25, 0.25, 0.784]], "relaxed_in": "r²SCAN", "starting_structure": "a calculated one from the Materials Project"}, "ground_state": {"method": "r²SCAN", "program": "our DFT code", "energy_above_hull_meV_per_atom": 0, "magnetic_order_without_4f_moments": "antiferromagnetic"}, "notes_on_the_results": {"notes": ["In this method it is a semimetal, whose few free carriers depend on how the Fermi level is smeared. Their plasma energy comes out about 0.4 eV, which is too rough to count as a value, and the plasmon gets none either.", "Up to 8 eV, the mean ε₂ of the transitions between bands has a local peak of 26 at 0.8 eV. It is already over 1 at 0.3 eV, the lowest energy that is looked at, so no onset is given.", "At 633 nm, depending on the polarisation, it reflects 53% across c and 49% along c, a contrast of 4 points.", "The absorption of a small sphere of it in water has no strong, clear peak between 0.5 and 5 eV, but rises to 43 μm² per μm³ by 5 eV. The sphere's plasmon needs ε₁ near −3.5 and a small ε₂.", "From 4.88 eV to 4.99 eV, ε₁ is negative for one polarisation and positive for another. But to count as hyperbolic it has to be larger in size than ε₂ in both, and no such range is 0.05 eV wide. Within that stretch it comes nearest at 4.92 eV, where ε is 0.55 + 12i across c and −0.69 + 12i along c."]}, "run_times": {"this_property": ["Our DFT code, r²SCAN single point with independent-particle optics (6 atoms, 648 k-points, 58 empty bands, spin-polarised): 30 min on 4 vCPUs (AMD EPYC)."]}}